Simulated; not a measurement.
{"formula": "Rb4US5", "space_group": "I4", "property": "electric field gradients and quadrupole couplings", "method": {"name": "r²SCAN+rVV10", "program": "dft", "known_error": "In our tests on 74 crystals, 83 quadrupole couplings of various elements lay typically 10% from the measured ones, and within 25% four times in five, though small ones can be far off."}, "notes": ["The gradients are for atoms at rest. Vzz is the tensor's principal value of largest size. A coupling is the size of eQVzz/h, for the isotope's tabulated quadrupole moment Q (Stone, IAEA, INDC(NDS)-0833, 2021). A site's number counts its element's sites in the structure's order. The gradients are calculated with harder PAW data than usual, which can change the gradients at elements other than U by about a tenth.", "Spin–orbit coupling is left out, which can move the gradients at and beside U. In our tests it moved some heavy elements' by next to nothing, and Bi's in Bi₂Se₃ by over half.", "The remaining notes are on the crystal's structure and ground state.", "The gap in r²SCAN+rVV10 is typically 20 to 30% too narrow, by our tests.", "With spin–orbit coupling a gap in r²SCAN+rVV10 is usually too narrow, so it needn't be nearer the real one than the gap without."], "caution": "Some of these results are doubtful; see the notes after them.", "values": {"sites": {"Rb": {"Vzz_1e21_V_per_m2": 3.68, "asymmetry": 0.78, "isotope": "87Rb", "quadrupole_coupling_size_MHz": 11.9, "highest_NQR_line_MHz": 6.52}, "U": {"Vzz_1e21_V_per_m2": 58.3, "asymmetry": 0.0, "Vzz_axis": "along c (towards a neighbouring S)"}, "S1": {"Vzz_1e21_V_per_m2": 0.24, "asymmetry": 0.0, "isotope": "33S", "quadrupole_coupling_size_MHz": 0.396, "highest_NQR_line_MHz": 0.198}, "S2": {"Vzz_1e21_V_per_m2": -2.53, "asymmetry": 0.93, "isotope": "33S", "quadrupole_coupling_size_MHz": 4.25, "highest_NQR_line_MHz": 2.41}}}, "structure": {"cell": {"a": 9.97, "c": 6.416}, "sites": [["Rb", "8c", 0.0864, 0.3063, 0], ["U", "2a", 0, 0, 0.4707], ["S", "2a", 0, 0, 0.0785], ["S", "8c", 0.0838, 0.2371, 0.502]], "relaxed_in": "r²SCAN+rVV10", "starting_structure": "a calculated one from the Open Quantum Materials Database"}, "ground_state": {"method": "r²SCAN+rVV10", "program": "dft", "energy_above_hull_meV_per_atom": 61, "magnetic_order": "none"}, "notes_on_the_results": {"notes": ["Where the asymmetry is near 1, Vzz's sign and axis say little."]}, "run_times": {"this_property": ["r²SCAN+rVV10 single point with electric field gradients (10 atoms, 160 k-points, 800 eV cutoff): 8.3 min on 4 vCPUs (Intel Xeon)."]}}